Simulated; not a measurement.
{"material": "amorphous SiO₂/largely crystalline HfO₂ with an oxide layer of 75% Nb and 25% Ca", "family": "dipole layers between amorphous silica and largely crystalline hafnia", "design": {"dopant": "Ca", "codopant": "Nb", "share": 75}, "added_cations_1e14_per_cm2": {"Ca": 1.81, "Nb": 5.44}, "method": "Learned potentials made this structure. NEP89 quenched the two films, and PET-MAD relaxed them, and then, with every mass set to 25 u, melted the middle of the stack at 5000 K, held it at 3200 K for 4.5 ps, cooled it to 1400 K in 9 ps and then to 100 K, and relaxed it. r²SCAN at 500 eV (PAW, Γ point, dipole correction) then relaxed it for up to 12 steps, towards 0.12 eV/Å. Atoms tagged 0 stayed where the potentials put them, and those tagged 2 moved as one body. The undoped stacks' and crystalline oxides' values were calculated beforehand in the DFT code, with the same PAW files. A threshold shift is the vacuum step of a blank, which is the same stack with a layer of HfO₂, less this stack's.", "check_against_measurements": "This method missed its check: for six elements, differences between mean shifts were 0.32 V off, where 0.25 was allowed and predicting no change gives 0.44. That supports a large change's direction, and not its size. The other quantities are unchecked. No measured shift was compared for Ca. No measured shift was compared for Nb.", "limits": "There is no silicon channel, gate metal or fixed charge, and the layer was put at the interface by hand. The potentials have no explicit long-range electrostatics. PET-MAD's energies favour large dipoles more than r²SCAN's do, so it probably exaggerates differences between layers. The slab's free faces can set its gap. The melt's height is fixed by an assumed volume for each oxide, which the added thickness mostly repeats.", "note": "This is one small glass. Its step scatters from glass to glass by 0.6 to 1.2 V, depending on the layer, so only the mean of many is a prediction. A state's shares are as the DFT code divides it among the atoms, and another division would give other shares.", "zero_of_the_shifts": "The blank only adds HfO₂ to HfO₂, which should shift nothing, yet its vacuum step lies 0.26 ± 0.05 V from that of the stack with no layer, for an unknown cause. So the zero of these shifts is unsure by about that much, and those from the blank were mostly more negative than the measured ones.", "threshold_shift_of_all_cells_V": {"mean": -0.289, "standard_error": 0.073, "cells": 126, "mean_from_the_stack_with_no_layer": -0.029}, "r2SCAN": {"vacuum_step_hafnia_less_silica_eV": -1.26, "slab_gap_eV": 3.219, "highest_filled_state_shares": {"O": 0.94, "Si": 0.03, "Hf": 0.01, "Ca": 0.02, "Nb": 0.01}, "lowest_empty_state_shares": {"O": 0.34, "Si": 0.0, "Hf": 0.05, "Ca": 0.0, "Nb": 0.6}, "threshold_shift_V": 0.344, "largest_force_left_eV_per_angstrom": 0.492, "dopants": {"Ca": {"effective_coordination_number": 4.38, "oxygen_bond_angstrom": 2.304, "share_of_its_oxygens_on_Si": 0.25, "share_of_its_oxygens_on_Hf": 0.5}, "Nb": {"effective_coordination_number": 4.79, "oxygen_bond_angstrom": 1.934, "share_of_its_oxygens_on_Si": 0.2, "share_of_its_oxygens_on_Hf": 0.6}}, "Si_O_Si_bridges": 44, "oxygens_on_one_Si": 8, "O_O_bonds": 0}, "structure_from_the_learned_potentials": {"cell_angstrom": [10.5, 10.5, 30.0], "elements": "O O O O O O O O O O Si O O Si O Si O Si Si Si O O Si O Si Si O O O O O O O O O Si Si Si Si O O O O Si Si Si Si O O O O O O Si O Si Si Si O Si Si O O O Si O O O O O O O O O Hf O O Hf O O O O Hf Hf O Hf Hf O O O O O O O Hf Hf Hf O O O Hf O O O O Hf O O O O O Hf Hf O O O O Hf O O O Hf Hf O O Hf Hf O O O Hf O Hf O O Hf Hf O Hf O Hf O O O O O O O Ca O O O O Nb Nb O Nb O Nb O O O Nb Ca O O O Nb O", "tags": "1111110101100110011011001100011111101000000011001010110101000101010000002122121222221111211211111221122111122212122222112121221122222111112122111111111111111111111111111", "positions_angstrom": [[0.052, 4.456, 13.821], [5.255, 10.47, 15.637], [9.223, 10.066, 10.94], [1.106, 0.552, 10.373], [9.82, 5.213, 11.358], [1.812, 5.082, 11.905], [4.453, 9.65, 6.98], [9.611, 9.937, 13.55], [8.537, 1.467, 6.531], [8.197, 7.07, 10.545], [3.375, 5.424, 11.996], [7.376, 3.233, 5.218], [0.946, 4.693, 7.22], [2.583, 7.548, 13.978], [5.677, 0.119, 10.796], [6.876, 3.673, 9.141], [5.668, 2.308, 6.743], [5.816, 0.348, 12.392], [1.474, 2.13, 10.567], [7.638, 4.477, 6.259], [7.571, 4.6, 10.224], [6.969, 2.111, 9.624], [7.037, 1.801, 6.003], [3.736, 7.984, 9.039], [3.702, 2.578, 12.654], [10.306, 10.277, 9.769], [4.227, 7.091, 6.632], [0.634, 2.072, 6.811], [2.06, 8.692, 7.113], [7.673, 8.609, 12.493], [1.508, 8.44, 13.097], [3.952, 5.895, 10.571], [7.404, 0.635, 12.675], [0.454, 2.873, 11.602], [9.488, 7.063, 14.492], [10.15, 5.696, 7.244], [7.064, 7.376, 11.661], [1.544, 3.213, 7.549], [5.978, 0.838, 9.39], [6.539, 0.26, 5.626], [0.088, 8.867, 8.945], [5.784, 6.479, 8.608], [7.687, 3.846, 7.757], [4.573, 2.698, 7.869], [5.018, 9.174, 14.779], [4.799, 7.024, 9.789], [0.469, 8.68, 7.363], [9.09, 5.178, 6.118], [5.713, 7.787, 10.868], [5.279, 3.87, 8.784], [5.199, 9.589, 13.174], [10.352, 9.984, 6.588], [2.916, 2.109, 11.33], [8.499, 9.981, 12.375], [9.738, 0.863, 8.718], [0.377, 4.386, 12.246], [5.798, 6.813, 7.001], [8.826, 5.642, 10.187], [4.536, 1.378, 8.825], [9.944, 0.983, 7.118], [3.575, 8.362, 7.45], [6.768, 6.168, 12.683], [6.461, 5.6, 6.172], [1.474, 6.828, 14.941], [6.073, 9.755, 6.843], [5.066, 1.715, 12.899], [9.519, 5.755, 8.737], [6.605, 8.215, 6.691], [3.15, 3.108, 7.208], [6.627, 10.364, 8.258], [1.504, 2.949, 9.137], [10.481, 7.232, 6.846], [4.677, 1.352, 22.965], [1.214, 5.108, 19.253], [1.174, 8.073, 24.354], [1.172, 9.327, 22.771], [8.082, 7.432, 19.151], [6.423, 5.488, 23.254], [8.172, 5.252, 15.521], [1.177, 6.601, 22.966], [6.423, 4.114, 24.724], [8.171, 9.329, 22.771], [9.924, 5.49, 23.254], [4.676, 2.821, 24.356], [6.496, 5.715, 17.584], [1.273, 3.647, 20.63], [9.924, 1.111, 19.431], [8.156, 10.351, 19.188], [8.174, 6.604, 22.964], [8.274, 2.35, 19.06], [2.822, 10.461, 20.847], [1.177, 4.076, 22.774], [6.417, 5.272, 20.858], [4.904, 10.427, 19.178], [2.89, 6.428, 19.537], [1.134, 9.094, 20.69], [3.21, 1.259, 19.009], [2.926, 1.674, 24.782], [2.924, 4.115, 24.732], [9.989, 2.617, 20.909], [8.303, 3.727, 20.68], [9.919, 1.675, 24.781], [2.926, 6.925, 24.782], [4.33, 5.034, 19.006], [8.44, 4.913, 19.016], [6.531, 6.05, 14.632], [3.046, 2.634, 20.69], [6.424, 9.365, 24.729], [8.175, 1.357, 22.956], [4.674, 6.604, 22.963], [4.796, 7.515, 19.184], [9.922, 0.239, 23.255], [4.694, 3.789, 20.575], [6.423, 6.922, 24.781], [9.924, 6.925, 24.78], [4.68, 9.328, 22.769], [4.671, 4.076, 22.773], [2.924, 0.239, 23.254], [6.426, 7.967, 20.91], [9.974, 10.476, 21.134], [1.173, 1.352, 22.971], [4.685, 9.084, 20.644], [4.676, 8.073, 24.354], [9.865, 5.196, 21.106], [2.924, 9.366, 24.723], [8.174, 2.823, 24.35], [6.535, 1.191, 19.538], [6.509, 2.709, 20.936], [8.174, 4.081, 22.768], [6.429, 1.672, 24.779], [8.173, 8.073, 24.355], [9.923, 4.116, 24.726], [6.426, 0.236, 23.253], [2.956, 5.15, 21.173], [2.805, 10.074, 17.732], [9.964, 6.378, 19.389], [8.167, 8.983, 20.664], [4.92, 2.398, 19.026], [1.174, 2.825, 24.358], [1.159, 7.638, 19.183], [2.925, 5.487, 23.259], [9.919, 9.366, 24.726], [10.232, 6.468, 17.204], [2.939, 7.939, 20.895], [5.915, 7.843, 15.122], [9.735, 3.898, 16.733], [3.226, 2.238, 16.999], [0.561, 1.537, 15.948], [3.867, 5.298, 16.722], [3.56, 6.586, 13.127], [3.468, 8.566, 14.863], [5.248, 4.712, 15.126], [2.795, 7.205, 17.478], [7.921, 4.226, 17.175], [1.883, 2.616, 15.738], [0.534, 9.152, 16.037], [10.379, 5.438, 15.652], [9.902, 7.889, 20.86], [1.658, 8.727, 17.521], [6.905, 2.816, 16.801], [6.461, 10.487, 21.173], [4.178, 4.104, 12.455], [0.053, 8.507, 14.353], [5.217, 2.116, 15.505], [1.214, 2.071, 19.111], [2.904, 2.405, 14.066], [1.639, 4.491, 16.067], [6.392, 6.498, 19.329], [0.539, 9.922, 18.87]]}, "structure_after_r2SCAN": {"cell_angstrom": [10.5, 10.5, 30.0], "elements": "O O O O O O O O O O Si O O Si O Si O Si Si Si O O Si O Si Si O O O O O O O O O Si Si Si Si O O O O Si Si Si Si O O O O O O Si O Si Si Si O Si Si O O O Si O O O O O O O O O Hf O O Hf O O O O Hf Hf O Hf Hf O O O O O O O Hf Hf Hf O O O Hf O O O O Hf O O O O O Hf Hf O O O O Hf O O O Hf Hf O O Hf Hf O O O Hf O Hf O O Hf Hf O Hf O Hf O O O O O O O Ca O O O O Nb Nb O Nb O Nb O O O Nb Ca O O O Nb O", "tags": "1111110101100110011011001100011111101000000011001010110101000101010000002122121222221111211211111221122111122212122222112121221122222111112122111111111111111111111111111", "positions_angstrom": [[0.331, 4.543, 13.648], [5.723, 10.602, 15.434], [9.227, 10.111, 10.933], [1.131, 0.532, 10.358], [9.826, 5.21, 11.306], [1.861, 5.229, 11.666], [4.453, 9.65, 6.98], [9.67, 10.074, 13.53], [8.537, 1.467, 6.531], [8.211, 7.093, 10.562], [3.417, 5.474, 11.974], [7.376, 3.233, 5.218], [0.946, 4.693, 7.22], [2.799, 7.762, 13.863], [5.69, 0.123, 10.79], [6.876, 3.673, 9.141], [5.668, 2.308, 6.743], [5.818, 0.389, 12.373], [1.522, 2.103, 10.53], [7.638, 4.477, 6.259], [7.557, 4.62, 10.217], [6.971, 2.112, 9.623], [7.037, 1.801, 6.003], [3.736, 7.984, 9.039], [3.616, 2.534, 12.666], [10.313, 10.279, 9.762], [4.227, 7.091, 6.632], [0.634, 2.072, 6.811], [2.06, 8.692, 7.113], [7.719, 8.679, 12.495], [1.736, 8.718, 13.042], [4.101, 5.825, 10.565], [7.404, 0.702, 12.674], [0.54, 2.897, 11.554], [9.726, 7.226, 14.416], [10.15, 5.696, 7.244], [7.108, 7.406, 11.714], [1.544, 3.213, 7.549], [5.978, 0.838, 9.39], [6.539, 0.26, 5.626], [0.088, 8.867, 8.945], [5.784, 6.479, 8.608], [7.687, 3.846, 7.757], [4.573, 2.698, 7.869], [5.276, 9.264, 14.723], [4.835, 7.039, 9.798], [0.469, 8.68, 7.363], [9.09, 5.178, 6.118], [5.748, 7.78, 10.9], [5.279, 3.87, 8.784], [5.221, 9.586, 13.093], [10.352, 9.984, 6.588], [2.982, 2.107, 11.249], [8.522, 10.055, 12.379], [9.738, 0.863, 8.718], [0.497, 4.444, 12.065], [5.798, 6.813, 7.001], [8.808, 5.664, 10.174], [4.536, 1.378, 8.825], [9.944, 0.983, 7.118], [3.575, 8.362, 7.45], [6.932, 6.25, 12.811], [6.461, 5.6, 6.172], [1.722, 6.966, 14.775], [6.073, 9.755, 6.843], [5.042, 1.75, 12.885], [9.519, 5.755, 8.737], [6.605, 8.215, 6.691], [3.15, 3.108, 7.208], [6.627, 10.364, 8.258], [1.504, 2.949, 9.137], [10.481, 7.232, 6.846], [5.51, 1.669, 22.513], [2.064, 5.389, 18.802], [2.008, 8.39, 23.903], [2.005, 9.644, 22.32], [8.904, 7.758, 18.725], [7.256, 5.805, 22.802], [8.699, 5.096, 15.254], [2.01, 6.918, 22.515], [7.256, 4.43, 24.273], [9.004, 9.646, 22.32], [10.757, 5.807, 22.803], [5.509, 3.138, 23.904], [7.322, 5.939, 17.15], [2.089, 3.954, 20.213], [10.795, 1.408, 18.75], [8.973, 10.702, 18.663], [9.007, 6.921, 22.512], [9.12, 2.734, 18.539], [3.675, 10.777, 20.46], [2.01, 4.392, 22.323], [7.156, 5.62, 20.481], [5.741, 10.7, 18.718], [3.739, 6.742, 19.117], [1.919, 9.38, 20.239], [3.959, 1.483, 18.731], [3.759, 1.991, 24.33], [3.757, 4.432, 24.281], [10.829, 2.863, 20.39], [9.166, 3.947, 20.297], [10.752, 1.992, 24.33], [3.759, 7.242, 24.33], [5.143, 5.299, 18.596], [9.086, 5.222, 18.728], [6.957, 6.131, 14.806], [3.844, 2.918, 20.384], [7.257, 9.682, 24.278], [9.008, 1.674, 22.504], [5.507, 6.92, 22.511], [5.634, 7.798, 18.763], [10.755, 0.556, 22.803], [5.481, 4.078, 20.166], [7.256, 7.239, 24.33], [10.757, 7.242, 24.329], [5.513, 9.645, 22.318], [5.504, 4.393, 22.322], [3.757, 0.556, 22.803], [7.283, 8.286, 20.467], [10.782, 10.772, 20.632], [2.006, 1.668, 22.52], [5.553, 9.376, 20.194], [5.509, 8.39, 23.902], [10.718, 5.446, 20.666], [3.758, 9.683, 24.272], [9.007, 3.14, 23.899], [7.328, 1.528, 18.955], [7.326, 3.021, 20.382], [9.007, 4.398, 22.317], [7.262, 1.989, 24.327], [9.006, 8.39, 23.904], [10.756, 4.433, 24.274], [7.26, 0.553, 22.802], [3.778, 5.463, 20.741], [3.651, 10.188, 17.346], [10.752, 6.659, 18.993], [9.008, 9.368, 20.188], [5.579, 2.666, 18.618], [2.007, 3.142, 23.907], [1.956, 7.91, 18.702], [3.758, 5.804, 22.807], [10.752, 9.683, 24.275], [10.709, 6.539, 16.93], [3.758, 8.274, 20.429], [6.1, 7.915, 15.059], [10.332, 3.925, 16.476], [3.729, 2.471, 16.589], [0.861, 1.554, 16.532], [4.097, 5.078, 16.518], [3.667, 6.737, 12.989], [3.624, 8.768, 14.894], [5.712, 4.714, 15.081], [3.584, 7.274, 17.06], [8.558, 4.205, 17.029], [2.082, 2.634, 15.765], [0.952, 9.315, 15.878], [10.757, 5.552, 15.356], [10.719, 8.185, 20.425], [2.518, 8.878, 17.006], [7.443, 2.787, 16.723], [7.318, 10.826, 20.68], [3.988, 4.115, 12.642], [0.259, 8.716, 14.281], [5.78, 2.259, 15.3], [2.104, 2.457, 18.699], [2.659, 2.183, 13.948], [2.052, 4.518, 15.723], [7.242, 6.784, 18.93], [1.468, 10.233, 18.462]]}, "run_times": ["melt and quench of 2 cells with the learned potential PET-MAD, 64 runs (169 atoms): 3,051 to 6,367 s each on 4 vCPUs (AMD EPYC).", "r²SCAN relaxation, 128 runs (169 atoms): 98 to 828 s each on 16 vCPUs (AMD EPYC, Intel Xeon).", "HSE06 single point, 3 runs (169 atoms): 492 to 898 s each on 16 vCPUs (AMD EPYC, Intel Xeon)."]}